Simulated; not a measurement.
{"film": "amorphous In–Ga–Zn oxide (In:Ga:Zn = 2:1:2)", "defect": "one H in an oxygen vacancy", "method": "Plane-wave PAW DFT in VASP 6.6.1, with the potentials In_d, Ga_d_GW, Zn, O and H, at 450 eV, in a periodic amorphous cell of about 72 metal atoms, made self-consistent at the one k-point (¼, ¼, ¼). Each run begins with a rough one in PBEsol, which in a charged cell gives a BRMIX warning, as it starts from neutral atoms. Every run is a single point at a structure that r²SCAN relaxed in our DFT code, in a cell that a learned potential had quenched. A defect's structure is a minimum from a search about one site. It needn't be the lowest there, nor its charge the stable one. The cell has one defect for about 100 O, and a uniform background cancels any charge. Its O are matched to the perfect film's by the least movement, which also names any vacant site, and a distance from the defect is from the nearest of that site and its H. r²SCAN and LAK are meta-GGAs, and HSE06 is a screened hybrid. A shift is a core electron's binding energy, as XPS sees it, less its element's mean in the perfect cell. An initial-state shift has no hole, and is that of the depth of r²SCAN's 1s level, for the metals too. A shift with the hole comes from the cost in total energy of taking an electron from one atom's O 1s, In 3d, Ga 2p or Zn 2p shell and out of the cell, while the valence electrons relax, without spin, and the atoms and the other core electrons are held. That cost less the 1s level's depth is set against its mean over eight O, or two atoms of that metal, drawn at random from the perfect cell, and the difference is added to the initial-state shift. A defect's cell is aligned with the perfect one on the levels of the half of the atoms that lie furthest from the defect. The atoms described are any hydroxyl's O, the nearest metal to any H on metal and, where electrons are trapped, the nearby metal or pair of metals whose spheres gain most s electrons in r²SCAN. Beside an H, those must also match the metals that hold the electrons in our DFT code. If that leaves no O or no metal, the most changed one is added, which is that within 4 Å whose 1s level the defect moves most, up or down. In, Ga and Zn count as bonded to O within 2.65, 2.35 and 2.5 Å, and to H within 2.45, 2.2 and 2.25, and H to O within 1.3.", "film's_making": "The film is modelled by 7 cubic, periodic and stoichiometric cells of 161 atoms, with no surface and no hydrogen of their own. A learned potential cooled each from a melt, at 10 K/ps from 1,900 to 700 K, at no pressure. 1 more of this film's cells was dropped for beginning to crystallise. r²SCAN relaxed the cells to zero pressure, though a cube keeps a shear stress of about 1 GPa, and aged them: it put a vacancy (neutral, and +2) or a proton at each O, or a hydride beside each metal atom, relaxed, undid that and relaxed again, and kept any form that was over 0.04 eV lower with no O–O or metal–metal bond. A wider search can still find lower ones. A sputtered or ALD film isn't made so, and its structure may differ.", "known_errors": "An initial-state shift can have the wrong sign beside a defect: in our first 450 or so defects, r²SCAN's hole added 0.4 to 1.0 eV at a hydroxyl, and took 0.3 to 1.0 eV from a metal with trapped electrons, 0.2 ± 0.1 from a hydride's metal and 0.1 ± 0.2 from an O beside a vacancy. Beside a charged defect that was alone, with no free carriers, the shifts would be roughly 0.2 eV higher for each positive charge and lower for each negative one, which can be 100% of them, and that isn't added. The few drawn atoms leave the zero of the shifts with a hole unsure by about 0.04 eV, or 8% of a shift of 0.5 eV. In five defects' cells, a cutoff of 600 eV or four k-points moved r²SCAN's shifts by at most 0.01 eV, or 2% of their mean size. Between gases, such shifts were within about 5% of those of PySCF with all electrons, though each metal had only two or three gases. No larger cell was tried, and no second code has repeated a film.", "lab_check": "Against hydroxyls' measured O 1s shifts in eight crystalline hydroxides and oxyhydroxides, r²SCAN's were 14% (0.16 eV) off on average, mostly too small, which passes our bar of 25%. LAK's and HSE06's were 12% off. In amorphous InGaZnO₄, ZnGa₂O₄ and ZnAl₂O₄, seven separations of O 1s from a metal's line, less the same in that metal's own oxide, were 92% (0.23 eV) off in r²SCAN, which misses that bar, though the sources themselves scatter by 0.1 to 0.3 eV. The shifts of metal–metal bonds in GaSe and InSe had the right sign and were 33% too small, but are too few for a test. No shift at a vacancy or a hydride was checked.", "series": "XPS shifts: single H atoms in oxygen vacancies in amorphous In–Ga–Zn oxide (In:Ga:Zn = 2:1:2)", "cell": {"name": "cell 5, site 114", "atoms_with_no_defect": "In28 Ga14 Zn28 O91", "side_Å": 12.76, "film's_density_g/cm³": 6.03}, "charge": "−1", "hydrogen_is": "H on metal", "metals_about_the_vacant_site_in_the_perfect_film": "Ga2Zn", "atoms_within_4_Å_of_the_defect_or_described_below,_by_their_numbers_in_this_cell,_xyz_in_Å": "the vacant site: 0.96 -2.49 -1.14; H 160: 0.00 0.00 0.00; Ga 28: 1.10 0.93 -0.61; Ga 33: -0.95 0.27 1.58; In 2: 2.01 -3.80 -2.34; In 26: 0.55 -1.42 -2.89; Zn 50: 0.21 -3.67 0.57; O 86: -1.11 -1.51 1.21; O 124: -1.00 2.08 1.01; O 111: 2.49 0.32 0.67; O 71: -0.44 1.74 -1.95; O 90: 1.79 0.08 -2.09; O 122: 1.50 -2.66 1.57; O 146: 0.31 -0.08 2.93; O 101: -1.45 -4.04 -0.31; O 83: -1.53 -1.25 -2.27; Zn 46: -2.18 -2.06 -0.30; O 72: 3.49 -4.13 -0.94; O 92: 2.42 -2.30 -3.93; O 91: 1.71 2.69 0.02; O 113: 0.53 -5.48 -2.28; O 108: -3.16 0.60 -0.43; Ga 37: 2.65 -1.25 1.52; O 140: 1.33 -5.37 0.69; Zn 67: -1.09 3.17 -0.76; In 5: -2.30 0.78 -2.44; Zn 63: -1.36 -4.93 -2.01; Zn 53: 0.59 3.14 1.64; In 19: 3.16 -4.34 1.20; O 153: -2.58 0.51 2.61; O 114: 4.10 -2.33 1.00; In 17: -0.14 -2.22 3.14; Zn 61: 4.83 -2.38 -0.86", "about_this_form": ["In r²SCAN this form's highest filled level lies over the conduction edge or within 0.3 eV of it, so in a larger cell the band may take its electrons.", "Its H is bonded as at charge +1, and metals nearby trap the two further electrons. Except in Ga-rich films with no In, such forms nearly always lie over their site's form at +1 in HSE06, even with the Fermi level at the conduction edge.", "The film doesn't go back once this defect is undone, so its changes include a lasting rearrangement."], "atoms": [{"line": "O 1s of atom 86", "is": "the most changed O within 4 Å", "neighbours_(and_how_many_O_each_metal_has)": "Ga at 1.83 Å (4 O), Zn at 1.93 Å (5 O), In at 2.27 Å (6 O); H at 2.24 Å", "from_the_defect_Å": 2.24, "in_the_perfect_film": "Ga at 1.82 Å (4 O), Ga at 1.87 Å (4 O), Zn at 2.01 Å (5 O)", "moved_from_there_Å": 1.21, "initial-state_shift_in_r²SCAN_eV": -0.72, "of_which_the_change_from_the_perfect_film_eV": -1.0, "shift_with_the_hole_eV": {"r²SCAN": -0.72, "LAK": -0.77, "HSE06": -0.76}}, {"line": "Ga 2p of atom 28", "is": "the nearest metal to an H on metal", "neighbours": "O at 1.84, 1.97, 1.99 and 2.19 Å; H at 1.56 Å; nearest metal Ga at 3.07 Å", "from_the_defect_Å": 1.56, "in_the_perfect_film": "O at 1.84, 1.86, 1.87 and 1.90 Å; nearest metal Ga at 2.88 Å", "moved_from_there_Å": 1.62, "initial-state_shift_in_r²SCAN_eV": 0.21, "of_which_the_change_from_the_perfect_film_eV": 0.11, "shift_with_the_hole_eV": {"r²SCAN": 0.02, "LAK": 0.06, "HSE06": 0.0}}, {"line": "In 3d of atom 2", "is": "a metal with a share of the trapped electrons", "neighbours": "O at 2.06, 2.22, 2.22 and 2.25 Å; nearest metal In at 2.84 Å", "from_the_defect_Å": 2.06, "in_the_perfect_film": "O at 2.03, 2.08, 2.14, 2.18 and 2.21 Å; nearest metal Zn at 2.89 Å", "moved_from_there_Å": 0.2, "s_electrons_gained_in_r²SCAN": 0.11, "initial-state_shift_in_r²SCAN_eV": 0.25, "of_which_the_change_from_the_perfect_film_eV": 0.4, "shift_with_the_hole_eV": {"r²SCAN": -0.41, "LAK": -0.46, "HSE06": -0.52}}, {"line": "In 3d of atom 26", "is": "a metal with a share of the trapped electrons", "neighbours": "O at 2.11, 2.17, 2.22 and 2.31 Å; nearest metal In at 2.84 Å", "from_the_defect_Å": 2.1, "in_the_perfect_film": "O at 2.06, 2.09, 2.15, 2.17 and 2.39 Å; nearest metal Ga at 2.89 Å", "moved_from_there_Å": 0.43, "s_electrons_gained_in_r²SCAN": 0.09, "initial-state_shift_in_r²SCAN_eV": 0.41, "of_which_the_change_from_the_perfect_film_eV": 0.3, "shift_with_the_hole_eV": {"r²SCAN": -0.25, "LAK": -0.28, "HSE06": -0.34}}], "other_atoms_within_4_Å": {"columns": "the atom (and its neighbours), its distance from the defect in Å, its initial-state shift in r²SCAN, and the change in that from the perfect film, in eV", "rows": ["Ga 33 (4 O and 1 H, was 4 O) 1.86 0.04 -0.09", "Zn 50 (4 O, was 5 O) 2.20 0.10 0.64", "O 124 (InGaZn2) 2.51 0.22 0.01", "O 111 (InGa2) 2.60 -0.04 -0.28", "O 71 (In2GaZn, was In2Zn) 2.64 0.04 0.93", "O 90 (In2Ga) 2.76 -0.17 0.18", "O 122 (In2GaZn) 2.77 -0.10 0.32", "O 146 (InGa2) 2.95 0.24 -0.30", "O 101 (InZn3) 2.99 0.04 0.31", "O 83 (In3Zn) 3.01 0.07 0.22", "Zn 46 (5 O) 3.01 -0.26 -0.06", "O 72 (In2Zn2) 3.02 -0.21 0.05", "O 92 (In4, was In3) 3.16 -0.29 -0.09", "O 91 (InGa2Zn, was InGaZn) 3.19 0.72 0.99", "O 113 (In2Zn2) 3.23 0.25 0.03", "O 108 (In3) 3.25 -0.27 0.23", "Ga 37 (4 O) 3.30 -0.20 0.08", "O 140 (In2Zn2) 3.43 0.01 0.05", "Zn 67 (4 O) 3.44 0.48 0.44", "In 5 (6 O) 3.45 -0.05 0.60", "Zn 63 (4 O) 3.48 0.05 0.03", "Zn 53 (4 O) 3.59 0.73 0.53", "In 19 (6 O) 3.70 -0.17 0.04", "O 153 (InGaZn2) 3.70 0.06 -0.26", "O 114 (In2GaZn) 3.80 0.07 -0.07", "In 17 (6 O, was 5 O) 3.85 0.01 -0.23", "Zn 61 (5 O) 3.88 -0.24 0.01"]}, "initial-state_shifts_in_r²SCAN_of_the_cell's_90_O": {"mean_change_from_the_perfect_film_of_the_17_within_4_Å_eV": 0.08, "greatest_eV": {"here": 1.14, "at_the_same_sites_in_the_perfect_film": 1.16}, "number_over_+0.8_eV": {"here": 3, "at_the_same_sites_in_the_perfect_film": 4}}, "rough_addition_to_the_shifts_beside_the_defect_if_it_were_alone,_with_no_background_or_free_carriers,_as_a_point_charge_in_the_film's_calculated_static_permittivity_eV": -0.2, "mean_seconds_for_one_hole_on_16_vCPUs,_with_the_last_two_starting_from_r²SCAN's_orbitals": {"the start in PBEsol": 742, "r²SCAN": 1047, "LAK": 1167, "HSE06": 2740}, "run_times": ["r²SCAN ground state, with core levels and field gradients, in VASP, 2 runs (161 atoms): 553 to 564 s each on 16 vCPUs (AMD EPYC, Intel Xeon).", "single points with a core hole in r²SCAN, then LAK, then HSE06, in VASP, 4 runs (161 atoms): 2,975 to 11,338 s each on 16 vCPUs (AMD EPYC, Intel Xeon).", "LAK ground state, with core levels and field gradients, in VASP (161 atoms): 772 s on 16 vCPUs (AMD EPYC).", "HSE06 ground state, with core levels and field gradients, in VASP (161 atoms): 2,993 s on 16 vCPUs (Intel Xeon)."]}